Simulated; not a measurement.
{"formula": "NbSe4", "space_group": "P4/mcc", "property": "relaxed structure and formation energy", "method": {"name": "r²SCAN", "program": "dft", "known_error": "On compounds other than oxides and halides in our tests, it missed measured formation enthalpies by 0.06 eV per atom and volumes by 1.6% on average. Its competing phases and elements may have used any of our builds. Put on one zero, their energies agreed within 0.13 meV per atom in nine of ten, but about one magnetic run in fifty ended in another state."}, "notes": ["A learned potential took the relaxation's first steps, and DFT finished it. No distortion of lower symmetry was looked for, except any that an order of spins or orbitals brings, so the crystal may be unstable against one.", "The hull is built from a list of measured and predicted phases of these elements, in the same method. Most of those were relaxed by a learned potential and then loosely by DFT, which in a few left the potential's cell as it was.", "In our tests the cohesive energies of 22 transition metals missed by 0.4 eV per atom on average, and a compound carries its elements' errors in proportion.", "The states at the Fermi level are averaged over about 0.1 eV.", "The formation energy is relative to bcc Nb and trigonal Se.", "The relaxed crystal is itself among the listed phases, one from the Materials Project."], "structure": {"cell": {"a": 5.951, "c": 6.445}, "sites": [["Nb", "2a", 0, 0, 0.25], ["Se", "8m", 0.1344, 0.3367, 0]], "relaxed_in": "r²SCAN", "before_relaxation": {"source": "a calculated one from the Materials Project", "space_group": "P4/mcc", "cell": {"a": 5.959, "c": 6.467}, "sites": [["Nb", "2a", 0, 0, 0.25], ["Se", "8m", 0.1343, 0.337, 0]]}}, "values": {"formation_energy_eV_per_atom": -0.6, "energy_above_hull_meV_per_atom": 49, "cohesive_energy_eV_per_atom": 3.91, "band_gap_eV": 0.0, "states_at_fermi_level_per_eV_per_atom": 0.23, "unenhanced_sommerfeld_coefficient_mJ_per_K2_per_mol_of_atoms": 0.54, "density_g_per_cm3": 5.95, "volume_Å3_per_atom": 22.82, "magnetic_order": "none", "dimensions_of_bonding": 3, "is_polar": false, "nearest_neighbours_Å": {"Se–Se": 2.52, "Nb–Se": 2.69}, "neighbours": {"Nb": "8 Se at 2.69 Å and 2 Nb at 3.22 Å [NbSe₈ square antiprism]", "Se": "1 Se at 2.52 Å and 2 Nb at 2.69 Å"}, "lowest_mixture_of_other_formulas": [{"formula": "Nb2Se9", "space_group": "P-1", "share_of_atoms": 0.88, "formation_energy_eV_per_atom": -0.6, "structure_is_from": "the Materials Project"}, {"formula": "NbSe2", "space_group": "P6_3/mmc", "share_of_atoms": 0.12, "formation_energy_eV_per_atom": -1.006, "structure_is_from": "the Materials Project"}], "energy_above_that_mixture_meV_per_atom": 49}, "notes_on_the_results": {"notes": ["Through its 8 Se, Nb shares faces with 2 Nb.", "Another structure of this formula, one from the Materials Project in space group P4/ncc, lies 10 meV per atom below the crystal. That structure has a formation energy of −0.610 eV per atom and 23.0 Å³ per atom, and is listed with 60 atoms in its primitive cell. On its own mesh of k-points, that structure's gap is zero in r²SCAN.", "No lower state came from starting with parallel or opposed spins.", "Its electrons could fill whole bands, but these overlap the next by at least 1.31 eV."]}, "run_times": {"relaxation_and_ground_state": ["The learned potential PET-MAD, first guess at the structure, which DFT may not use (10 atoms): 10 s on 4 vCPUs (AMD EPYC).", "r²SCAN single point, 12 runs: from 7 s (10 atoms, 150 k-points, light settings) to 50 s (10 atoms, 150 k-points, spin-polarised, light settings) on 4 vCPUs, summing to 3.6 min.", "r²SCAN relaxation (10 atoms, 192 k-points, 6 steps): 16 s on 4 vCPUs (Intel Xeon 6975P-C).", "r²SCAN single point with band energies (10 atoms, 192 k-points, bands at 113 k-points): 20 s on 4 vCPUs (Intel Xeon 6975P-C).", "Together these used 17 vCPU-minutes."]}}